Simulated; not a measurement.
{"formula": "FePd8In2", "space_group": "Immm", "property": "relaxed structure and formation energy", "method": {"name": "r²SCAN", "program": "dft", "known_error": "On magnetic metals in our tests, it missed measured formation enthalpies by 0.08 eV per atom and volumes by 2% on average. Its competing phases and elements may have used any of our builds. Put on one zero, their energies agreed within 0.13 meV per atom in nine of ten, but about one magnetic run in fifty ended in another state."}, "notes": ["A learned potential took the relaxation's first steps, and DFT finished it. No distortion of lower symmetry was looked for, except any that an order of spins or orbitals brings, so the crystal may be unstable against one.", "The hull is built from a list of measured and predicted phases of these elements, in the same method. Most of those were relaxed by a learned potential and then loosely by DFT, which in a few left the potential's cell as it was.", "In our tests the cohesive energies of 22 transition metals missed by 0.4 eV per atom on average, and a compound carries its elements' errors in proportion.", "The states at the Fermi level are averaged over about 0.1 eV.", "A label such as Pd1 counts that element's sites, in the structure's order.", "Our list of phases has no other structure of this formula, so none was compared.", "r²SCAN puts the magnetic metals Cr, Fe and Co too low in energy beside many of their compounds, so one that has been made can seem unstable, most of all where that element is among its competing phases. In our tests, the formation energies of CoSb, Co₂P, Zr₂Co, HfCo₂, FeGe, FeSi and Cr₃Si lay about 0.1 to 0.2 eV per atom above measured ones, but those of Pt's alloys with Cr or Fe (CrPt₃, FePt, FePt₃ and Fe₃Pt) lay about as far below.", "r²SCAN can give a metal moments that are too large, or that the real one lacks, and can choose the wrong order."], "caution": "Some of these results are doubtful; see the notes after them.", "values": {"formation_energy_eV_per_atom": -0.318, "energy_above_hull_meV_per_atom": 91, "cohesive_energy_eV_per_atom": 4.16, "band_gap_eV": 0.0, "states_at_fermi_level_per_eV_per_atom": 0.57, "unenhanced_sommerfeld_coefficient_mJ_per_K2_per_mol_of_atoms": 1.34, "density_g_per_cm3": 10.51, "volume_Å3_per_atom": 16.33, "magnetic_order": "antiferromagnetic", "kind_of_order_is_decided_in_this_method": false, "net_moment_μB_per_formula_unit": 0.0, "dimensions_of_bonding": 3, "is_polar": false, "nearest_neighbours_Å": {"Fe–Pd": 2.7, "Pd–Pd": 2.7, "Pd–In": 2.72}, "neighbours": {"Fe": "12 Pd (4 at 2.70, 4 at 2.74 and 4 at 2.78 Å) [cuboctahedron]", "Pd1": "6 Pd (2 at 2.70 and 4 at 2.77 Å), 2 In at 2.72 Å and 2 Fe at 2.74 Å", "Pd2": "8 Pd (2 at 2.70, 4 at 2.75 and 2 at 2.81 Å), 2 Fe at 2.78 Å and 2 In at 2.87 Å [cuboctahedron]", "Pd3": "1 Fe at 2.70 Å, 7 Pd at 2.75 to 2.88 Å and 3 In (2 at 2.76 and 1 at 2.81 Å)", "In": "10 Pd at 2.72 to 2.87 Å"}, "shortest_distances_of_other_pairs_Å": {"In–In": 3.85, "Fe–Fe": 3.99}, "lowest_mixture_of_other_formulas": [{"formula": "Pd3In", "space_group": "I4/mmm", "share_of_atoms": 0.727, "formation_energy_eV_per_atom": -0.503, "structure_is_from": "the Materials Project"}, {"formula": "FePd2", "space_group": "I4/mmm", "share_of_atoms": 0.273, "formation_energy_eV_per_atom": -0.161, "structure_is_from": "Alexandria"}], "energy_above_that_mixture_meV_per_atom": 91}, "structure": {"cell": {"a": 3.99, "b": 7.593, "c": 11.86}, "sites": [["Fe", "2a", 0, 0, 0], ["Pd", "4h", 0, 0.2526, 0.5], ["Pd", "4j", 0.5, 0, 0.1631], ["Pd", "8l", 0, 0.2497, 0.1625], ["In", "4i", 0, 0, 0.3376]], "relaxed_in": "r²SCAN", "before_relaxation": {"source": "a calculated one from the Alexandria database", "space_group": "Immm", "cell": {"a": 3.998, "b": 7.764, "c": 11.893}, "sites": [["Fe", "2a", 0, 0, 0], ["Pd", "4h", 0, 0.254, 0.5], ["Pd", "4j", 0.5, 0, 0.1627], ["Pd", "8l", 0, 0.25, 0.1629], ["In", "4i", 0, 0, 0.339]]}}, "notes_on_the_results": {"notes": ["The formation energy is relative to ferromagnetic bcc Fe, fcc Pd (ferromagnetic in r²SCAN, unlike the real metal; the moments lower that metal by about 10 meV per Pd atom) and tetragonal In.", "The magnetic order is undecided, since the lowest states are too close to rank with confidence."]}, "run_times": {"relaxation_and_ground_state": ["The learned potential PET-OMat, first guess at the structure, which DFT may not use (11 atoms): 9 s on 4 vCPUs (AMD EPYC).", "r²SCAN single point, 3 runs (11 atoms): from 13 s (189 k-points, light settings) to 43 s (189 k-points, spin-polarised, light settings) on 4 vCPUs (Intel Xeon), summing to 73 s.", "r²SCAN single point, 9 runs (spin-polarised): from 8 s (11 atoms, 320 k-points, light settings) to 3.3 min (44 atoms, 108 k-points, light settings) on 16 vCPUs (Intel Xeon), summing to 8.2 min.", "r²SCAN relaxation (11 atoms, 288 k-points, spin-polarised, 5 steps): 39 s on 16 vCPUs (Intel Xeon).", "r²SCAN single point with band energies (22 atoms, 270 k-points, bands at 120 k-points, spin-polarised): 2.5 min on 16 vCPUs (Intel Xeon).", "Together these used 3.1 vCPU-hours."]}}